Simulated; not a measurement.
{"material": "amorphous Ge₂₂Te₇₈ oxide", "nominal_atomic_percent": {"Ge": 7.33, "O": 66.67, "Te": 26.0}, "how_its_cells_were_made": "The learned potential PET-MAD-S 1.6 cooled 6 melts of about 100 atoms (starting temperature 2800 to 3100 K) at 61 to 67 K/ps, with its pressure corrected to DFT's, to 45% of their starting temperature, and then to 300 K in a few ps. VASP, in r²SCAN+rVV10 without spin, then relaxed each glass's atoms and volume at 0 K. Springs kept the hot anions from pairing. So fast a quench leaves more disorder than a real glass has, and the composition may really crystallise or unmix.", "cell": "Number 3 of 6. One cell's values scatter about the glass's.", "atoms_in_the_cell": {"Ge": 7, "O": 66, "Te": 26}, "structure": {"method": "A learned potential's quench, last relaxed in r²SCAN+rVV10 by our DFT code.", "cubic_cell_side_angstrom": 11.54, "positions_angstrom": {"Ge": [[8.07, 8.67, 10.62], [10.13, 6.19, 10.77], [0.7, 10.88, 5.31], [9.57, 10.89, 3.77], [10.79, 4.23, 8.41], [2.04, 10.29, 2.61], [4.77, 10.65, 3.61]], "O": [[0.1, 6.25, 0.17], [9.03, 10.25, 10.3], [0.31, 7.7, 7.09], [11.13, 10.64, 2.67], [5.23, 3.68, 1.56], [5.16, 2.14, 9.45], [0.17, 11.07, 0.1], [3.13, 1.34, 6.7], [3.53, 5.88, 10.76], [6.71, 4.78, 3.76], [2.19, 5.71, 2.05], [10.87, 7.83, 2.51], [2.6, 3.25, 9.23], [3.24, 11.49, 9.12], [3.74, 9.88, 2.42], [3.61, 7.24, 3.79], [6.27, 4.5, 10.52], [1.76, 9.86, 4.33], [9.65, 7.86, 10.78], [10.57, 10.47, 5.2], [1.02, 0.99, 4.79], [9.2, 3.38, 8.7], [10.66, 5.0, 6.78], [3.76, 0.39, 4.27], [10.17, 1.49, 10.69], [4.7, 8.46, 10.41], [11.49, 3.93, 1.84], [5.3, 9.58, 4.86], [1.36, 9.07, 1.52], [9.64, 1.13, 3.56], [8.5, 8.14, 3.99], [7.24, 6.91, 10.63], [9.02, 5.01, 11.38], [5.34, 8.6, 7.33], [1.22, 10.86, 7.02], [4.6, 4.59, 8.55], [8.55, 5.77, 5.4], [7.39, 2.14, 2.34], [2.21, 5.06, 4.88], [7.13, 8.83, 9.11], [0.05, 3.75, 10.07], [6.11, 11.24, 2.66], [0.35, 2.97, 7.75], [0.07, 9.29, 9.41], [2.63, 8.87, 8.07], [10.76, 6.98, 4.92], [6.29, 0.2, 7.08], [8.23, 7.26, 1.66], [1.88, 0.43, 2.11], [9.49, 9.65, 7.61], [10.55, 5.92, 9.09], [2.0, 5.89, 8.07], [6.56, 1.21, 0.15], [8.78, 0.51, 7.0], [4.1, 0.72, 0.2], [7.56, 2.26, 5.26], [5.44, 6.69, 1.12], [6.03, 7.13, 5.06], [1.46, 2.07, 0.0], [7.23, 6.58, 7.54], [7.76, 1.23, 9.26], [8.04, 10.72, 4.76], [4.69, 2.97, 4.3], [7.17, 9.34, 0.44], [4.34, 6.0, 6.51], [8.79, 10.12, 2.3]], "Te": [[2.77, 1.88, 4.94], [11.02, 9.36, 1.21], [7.34, 8.85, 2.34], [10.34, 10.64, 9.02], [1.24, 7.79, 8.72], [7.35, 1.76, 7.35], [6.76, 5.54, 5.94], [5.23, 0.43, 10.3], [8.52, 2.66, 3.74], [7.07, 5.57, 0.42], [3.12, 4.7, 7.23], [4.39, 3.85, 10.3], [4.9, 4.52, 3.24], [8.67, 2.51, 10.39], [9.55, 6.72, 3.34], [1.13, 4.68, 0.69], [5.86, 7.43, 8.78], [10.06, 6.79, 6.67], [3.92, 7.43, 0.22], [4.38, 7.97, 5.65], [0.3, 1.1, 1.14], [1.85, 6.51, 3.8], [1.06, 2.2, 9.45], [3.13, 10.8, 7.42], [5.58, 1.48, 1.77], [7.82, 10.33, 6.6]]}}, "density": {"method": "The volume that VASP's r²SCAN+rVV10 gave after the learned potential's quench.", "known_error": "It was 4% from the measured density (root mean square) in 45 oxide glasses and dense films.", "g_per_cm3": 5.28}, "thermal_conductivity": {"method": "Calculated by the harmonic theory of Allen and Feldman, in r²SCAN+rVV10 without spin, by our plane-wave PAW DFT code. That relaxed the cell's atoms again at its volume, to 0.003 eV/Å, and found its force constants by perturbation theory, at 500 eV and Γ. They were interpolated to 4×4×4 wavevectors, with the long-ranged forces of the Born charges. A mode's diffusivity sums its couplings to the others by the heat flux, and we gave that sum's delta function a Gaussian's standard deviation of 0.96 meV, which is four spacings of the lower half of the modes. The modes have Bose–Einstein statistics, and the structure is frozen at every temperature. Anharmonicity, the long free paths of sound waves, any electrons' heat and a film's interfaces are left out.", "known_error": "It usually reads low, and it failed its check on films. For about 55 bulk oxide glasses at room temperature, it gave a median 0.8 of the measured value, and 0.65 to 1.1 for eight in ten. About a quarter of those were measured as diffusivities, which we multiplied by our own heat capacities. For 19 oxide and nitride films the median was 0.8 too, but that range was 0.5 to 1.6, and it predicted the changes between one laboratory's films no better than assuming none. In–Zn and In–Ga–Zn oxides read 0.45 to 0.75, and no oxide of Hf or Zr could be checked. Other temperatures are nearly unchecked, and the cold values can be much lower still, as Si₃N₄'s was at 100 K.", "at_300_k_w_per_m_k": 0.461, "along_x_y_and_z_at_300_k_w_per_m_k": [0.457, 0.421, 0.505], "by_temperature_w_per_m_k": {"100 K": 0.265, "150 K": 0.34, "200 K": 0.393, "250 K": 0.432, "300 K": 0.461, "400 K": 0.498, "500 K": 0.52, "600 K": 0.533}}, "dielectric_response": {"method": "Perturbation theory in r²SCAN+rVV10 by our DFT code, on a shifted 2×2×2 mesh, with the ions' part from the harmonic modes at Γ. One soft mode can dominate that part in a cell.", "known_error": "These weren't themselves checked against measurements. In 356 oxide cells both constants were a median 2% above those of a method in VASP, whose static constant erred by about 25% against measured oxides. That one was 1.6 to 1.8 times too high for five of nine films with much La or Zr, and only 0.4 to 0.6 of the four highest measured constants, those of Nb₂O₅, SrTa₂O₆, LaLuO₃ and a bismuth borate.", "electronic_dielectric_constant": 4.18, "static_dielectric_constant": 17.6, "mean_born_charges_e": {"Ge": 3.73, "O": -2.06, "Te": 4.24}}, "run_times": ["r²SCAN+rVV10 relaxation, perturbation theory with a field and Allen–Feldman sums in our DFT code (99 atoms): 690 s on 16 vCPUs (AMD EPYC)."]}